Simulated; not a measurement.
{"formula": "CsBiZn2Cl8", "space_group": "R-3", "property": "effective masses", "method": {"name": "r²SCAN+rVV10 without spin–orbit coupling or phonons, as the bare bands' conductivity masses, averaged over each edge's carriers at 300 K", "program": "The DFT code and BoltzTraP2 26.3.1"}, "notes": ["A carrier's mass is the harmonic mean over directions.", "The distance to the next band is the least at one k-point, among the states within 0.1 eV of the edge.", "Spin–orbit coupling on its heavy atoms can change the masses markedly.", "Values are capped at 50 mₑ. A heavier mass is only rough, and the interpolation's noise can make it far too light.", "Coordinates of k are in the reciprocal axes of the conventional cell.", "The remaining notes are on the crystal's structure and ground state.", "Without spin–orbit coupling, the gap in r²SCAN+rVV10 of a compound of Pb, Bi or Po can be far wider than the real one, as it is in PbTe and Bi₂Te₃.", "With spin–orbit coupling a gap in r²SCAN+rVV10 is usually too narrow, so it needn't be nearer the real one than the gap without."], "caution": "Some of these results are doubtful; see the notes after them.", "values": {"electron_mass_mₑ": 0.93, "electron_masses_by_direction_mₑ": {"in the ab plane": 0.69, "along c": 3.0}, "electron_density_of_states_mass_mₑ": 1.0, "effective_density_of_conduction_states_at_300_K_per_cm3": 2.7e+19, "conduction_bottom_at": "zone-boundary point k = (0, 0, 1.5)", "distance_to_the_next_conduction_band_eV": 0.25, "hole_mass_mₑ": 11, "hole_masses_by_direction_mₑ": {"in the ab plane": 7.9, "along c": "over 50"}, "hole_density_of_states_mass_mₑ": 14, "effective_density_of_valence_states_at_300_K_per_cm3": 1.3e+21, "valence_top_at": "near k = (0.64, −0.32, 0.72)", "distance_to_the_next_valence_band_eV": 0.0}, "structure": {"cell": {"a": 6.408, "c": 27.755}, "sites": [["Cs", "3a", 0, 0, 0], ["Bi", "3b", 0, 0, 0.5], ["Zn", "6c", 0, 0, 0.2532], ["Cl", "6c", 0, 0, 0.3318], ["Cl", "18f", 0.0093, 0.3232, 0.8897]], "relaxed_in": "r²SCAN+rVV10", "starting_structure": "a calculated one from the Alexandria database"}, "ground_state": {"method": "r²SCAN+rVV10", "program": "dft", "energy_above_hull_meV_per_atom": 21, "magnetic_order": "none"}, "notes_on_the_results": {"notes": ["Holes, whose edge lies at a point near k = (0.64, −0.32, 0.72): 7.89 mₑ in the ab plane and 60 along c, with a harmonic mean of 11.1. Their density-of-states mass, with all bands and valleys, is 13.6 mₑ. At the edge's own wavevector, the next band lies 0.35 eV lower. Among the states within 0.1 eV of the edge, that vertical distance falls to zero.", "The remaining notes are on the crystal's structure and ground state.", "The crystal's relaxation moved far from the starting structure."], "on_the_method": {"known_error": "We have no test on bands as narrow as its holes', whose masses depend strongly on the functional, and whose real carriers often hop as small polarons."}}, "run_times": {"this_property": ["r²SCAN+rVV10 single point with band energies, 5 runs (12 atoms, 32 k-points): from 6 s (bands at 35 k-points) to 28 s (bands at 320 k-points) on 16 vCPUs, summing to 90 s.", "r²SCAN+rVV10 single point with band energies (12 atoms, 32 k-points, bands at 1 k-point): 9 s on 4 vCPUs (Intel Xeon).", "BoltzTraP2, band interpolation and Boltzmann transport (12 atoms, 6 bands, 407 irreducible k-points): 5 s on 4 vCPUs (AMD EPYC).", "Together these used 25 vCPU-minutes."]}}